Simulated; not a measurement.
{"formula": "MgS", "space_group": "F-43m", "property": "relaxed structure and ground state", "method": {"name": "vdW-DF3-opt2", "program": "VASP 6.6.1", "in_general": "The crystal is relaxed with density functional theory in VASP, a plane-wave PAW code, using vdW-DF3-opt2, a nonlocal van der Waals functional, with spin. DFT starts from a learned potential's guess (PET-MAD or PET-OMat) where that lies near the starting structure, and from the starting structure too where the guess goes far. A few collinear magnetic orders are tried wherever a moment survives, and the relaxation keeps the starting symmetry unless such an order lowers it. All this is at 0 K, for perfectly ordered crystals, without zero-point energy, spin–orbit coupling or a Hubbard U. VASP gives the energies, forces and stresses, and our own optimiser moves the atoms and the cell, with the stress corrected for the finite cutoff."}, "values": {"volume_Å3_per_atom": 22.71, "density_g_per_cm3": 2.06, "formation_energy_eV_per_atom": -1.507, "band_gap_eV": 3.36, "least_direct_gap_eV": 3.36, "magnetic_order": "none"}, "structure": {"cell": {"a": 5.664}, "sites": [["Mg", "4a", 0, 0, 0], ["S", "4c", 0.25, 0.25, 0.25]], "relaxed_in": "vdW-DF3-opt2", "starting_structure": "a calculated one from the Open Quantum Materials Database", "before_relaxation": {"space_group": "F-43m", "cell": {"a": 5.68}, "sites": [["Mg", "4a", 0, 0, 0], ["S", "4c", 0.25, 0.25, 0.25]]}}, "notes_on_the_results": {"notes": ["Relaxed MgS: space group F-43m, 2 atoms in the primitive cell, 22.71 Å³ per atom, 2.06 g/cm³", "Neighbours: Mg has 4 S at 2.45 Å [MgS₄ tetrahedron]. S has 4 Mg at 2.45 Å.", "Formation energy: −1.507 eV per atom, from hcp Mg (space group P6_3/mmc) and orthorhombic S₈ (space group Fddd).", "Magnetism: no moments survive from a start with parallel spins.", "Band gap (vdW-DF3-opt2): 3.36 eV, direct, at Γ."]}, "run_times": {"this_calculation": ["VASP, vdW-DF3-opt2 single point, 2 runs (2 atoms): 12 s (432 k-points) and 24 s (5×5×5 k-mesh, spin-polarised, light settings) on 16 vCPUs.", "The learned potential PET-OMat, finite-difference Hessian to precondition DFT's relaxation (2 atoms): 8 s on 4 vCPUs (Intel Xeon).", "VASP, vdW-DF3-opt2 relaxation (2 atoms, 5×5×5 k-mesh, 3 steps): 19 s on 16 vCPUs (AMD EPYC).", "VASP, vdW-DF3-opt2 single point with band energies (2 atoms, 6×6×6 k-mesh, bands at 82 k-points): 27 s on 16 vCPUs (AMD EPYC).", "Together these used 22 vCPU-minutes."]}}